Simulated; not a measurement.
{"formula": "AgCoPdO4", "space_group": "Imma", "property": "effective masses", "method": {"name": "r²SCAN+U without spin–orbit coupling or phonons, as the bare bands' conductivity masses, averaged over each edge's carriers at 300 K", "program": "The DFT code and BoltzTraP2 26.3.1"}, "notes": ["A carrier's mass is the harmonic mean over directions.", "The distance to the next band is the least at one k-point, among the states within 0.1 eV of the edge.", "Coordinates of k are in the reciprocal axes of the conventional cell.", "The remaining notes are on the crystal's structure and ground state.", "r²SCAN+U puts Cu's and Ag's filled d levels too high, so such a compound's gap is typically 0.8 to 1.5 eV too narrow, and can close."], "caution": "Some of these results are doubtful; see the notes after them.", "values": {"electron_mass_mₑ": 0.81, "electron_masses_by_direction_mₑ": {"along a": 0.7, "along c": 0.84, "along b": 0.93}, "electron_density_of_states_mass_mₑ": 0.85, "effective_density_of_conduction_states_at_300_K_per_cm3": 2e+19, "conduction_bottom_at": "zone-boundary point k = (0, 0, 1)", "distance_to_the_next_conduction_band_eV": 0.36, "hole_mass_mₑ": 5.7, "hole_masses_by_direction_mₑ": {"along b": 4.0, "along a": 6.9, "along c": 8.0}, "hole_density_of_states_mass_mₑ": 14, "effective_density_of_valence_states_at_300_K_per_cm3": 1.3e+21, "valence_top_at": "near k = (0, 0.33, 0)", "distance_to_the_next_valence_band_eV": 0.07}, "structure": {"cell": {"a": 5.812, "b": 6.328, "c": 8.557}, "sites": [["Ag", "4e", 0, 0.25, 0.6513], ["Co", "4c", 0.25, 0.25, 0.25], ["Pd", "4a", 0, 0, 0], ["O", "8h", 0, 0.0536, 0.2347], ["O", "8i", 0.2202, 0.25, 0.0252]], "relaxed_in": "r²SCAN+U (U = 2.3 eV on Co)", "starting_structure": "a calculated one from the Alexandria database"}, "ground_state": {"method": "r²SCAN+U", "program": "dft", "energy_above_hull_meV_per_atom": 37, "magnetic_order": "none"}, "notes_on_the_results": {"notes": ["HSE06 puts the valence top at Γ, so the holes' masses may differ from these.", "The gap of these bands, 0.69 eV, is well under HSE06's with spin–orbit coupling, 1.44, but HSE06 can overstate the gaps of such compounds, so either may be the nearer."], "on_the_method": {"known_error": "We have no test on bands as narrow as its holes', whose masses depend strongly on the functional and the U, and whose real carriers often hop as small polarons."}}, "run_times": {"this_property": ["r²SCAN+U single point with band energies, 5 runs (14 atoms, 288 k-points): from 10 s (bands at 64 k-points) to 21 s (bands at 320 k-points) on 16 vCPUs (AMD EPYC), summing to 84 s.", "r²SCAN+U single point with band energies, 2 runs (14 atoms, 288 k-points): 13 s (bands at 1 k-point) and 17 s (bands at 19 k-points) on 4 vCPUs (AMD EPYC).", "BoltzTraP2, band interpolation and Boltzmann transport (14 atoms, 6 bands, 585 irreducible k-points): 25 s on 4 vCPUs (AMD EPYC).", "Together these used 26 vCPU-minutes."]}}